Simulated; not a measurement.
{"material": "amorphous SiO₂/largely crystalline HfO₂ with an oxide layer of 75% W and 25% Y", "family": "dipole layers between amorphous silica and largely crystalline hafnia", "design": {"dopant": "Y", "codopant": "W", "share": 75}, "added_cations_1e14_per_cm2": {"W": 5.44, "Y": 1.81}, "method": "Learned potentials made this structure. NEP89 quenched the two films, and PET-MAD relaxed them, and then, with every mass set to 25 u, melted the middle of the stack at 5000 K, held it at 3200 K for 4.5 ps, cooled it to 1400 K in 9 ps and then to 100 K, and relaxed it. r²SCAN at 500 eV (PAW, Γ point, dipole correction) then relaxed it for up to 12 steps, towards 0.12 eV/Å. Atoms tagged 0 stayed where the potentials put them, and those tagged 2 moved as one body. The undoped stacks' and crystalline oxides' values were calculated beforehand in the DFT code, with the same PAW files. A threshold shift is the vacuum step of a blank, which is the same stack with a layer of HfO₂, less this stack's.", "check_against_measurements": "This method missed its check: for six elements, differences between mean shifts were 0.32 V off, where 0.25 was allowed and predicting no change gives 0.44. That supports a large change's direction, and not its size. The other quantities are unchecked. No measured shift was compared for W. Measured with Y alone, in other stacks: −0.14 V for 0.1 nm of its oxide, and −0.22 V for 0.7 nm (Zheng et al., IEEE Transactions on Electron Devices, 2022).", "limits": "There is no silicon channel, gate metal or fixed charge, and the layer was put at the interface by hand. The potentials have no explicit long-range electrostatics. PET-MAD's energies favour large dipoles more than r²SCAN's do, so it probably exaggerates differences between layers. The slab's free faces can set its gap. The melt's height is fixed by an assumed volume for each oxide, which the added thickness mostly repeats.", "note": "This is one small glass. Its step scatters from glass to glass by 0.6 to 1.2 V, depending on the layer, so only the mean of many is a prediction. A state's shares are as the DFT code divides it among the atoms, and another division would give other shares.", "zero_of_the_shifts": "The blank only adds HfO₂ to HfO₂, which should shift nothing, yet its vacuum step lies 0.26 ± 0.05 V from that of the stack with no layer, for an unknown cause. So the zero of these shifts is unsure by about that much, and those from the blank were mostly more negative than the measured ones. This layer's mean shift is negative from the blank and positive from the stack with no layer, so the calculation doesn't show which way it moves a threshold.", "threshold_shift_of_all_cells_V": {"mean": -0.235, "standard_error": 0.076, "cells": 127, "mean_from_the_stack_with_no_layer": 0.027}, "r2SCAN": {"vacuum_step_hafnia_less_silica_eV": -2.938, "slab_gap_eV": 1.388, "highest_filled_state_shares": {"O": 0.95, "Si": 0.03, "Hf": 0.0, "W": 0.0, "Y": 0.01}, "lowest_empty_state_shares": {"O": 0.38, "Si": 0.0, "Hf": 0.05, "W": 0.57, "Y": 0.0}, "threshold_shift_V": 1.962, "largest_force_left_eV_per_angstrom": 0.089, "dopants": {"W": {"effective_coordination_number": 4.87, "oxygen_bond_angstrom": 1.854, "share_of_its_oxygens_on_Si": 0.1, "share_of_its_oxygens_on_Hf": 0.62}, "Y": {"effective_coordination_number": 5.53, "oxygen_bond_angstrom": 2.236, "share_of_its_oxygens_on_Si": 0.25, "share_of_its_oxygens_on_Hf": 0.33}}, "Si_O_Si_bridges": 45, "oxygens_on_one_Si": 6, "O_O_bonds": 0}, "structure_from_the_learned_potentials": {"cell_angstrom": [10.5, 10.5, 31.0], "elements": "O O O O O O Si O Si Si Si O O O O O Si Si Si O O O O O O Si Si Si O O O Si O O O O Si O O O O Si O O O O Si Si O O Si Si O O Si O O O O O Si Si Si Si O O O Si O O O Si O O Hf O O Hf O Hf O O O Hf O Hf O O O O Hf O Hf Hf Hf Hf O O O O O O Hf O O O Hf O Hf O O O O Hf O O Hf Hf O O O Hf O O Hf O Hf O O O Hf Hf O O O Hf Hf O O O O Hf O O W W O O O O O O W O O O O O O O W Y W O O O W O O O O O Y", "tags": "10111001101101000101001001100010000101111001000010001111001111100101010121112212222122111221211121121122211112112222121221122112211122122111222111111111111111111111111111111", "positions_angstrom": [[7.978, 2.692, 9.987], [5.072, 6.774, 6.738], [5.107, 6.543, 10.406], [7.635, 4.618, 11.676], [9.823, 6.16, 12.214], [7.881, 7.636, 6.4], [1.552, 8.604, 6.743], [5.837, 8.918, 10.844], [4.635, 5.117, 9.788], [4.148, 9.952, 6.576], [8.135, 0.337, 12.16], [3.762, 4.247, 10.836], [2.979, 3.093, 6.645], [3.436, 2.188, 12.6], [3.766, 5.393, 8.467], [9.77, 1.144, 8.832], [4.413, 2.364, 6.876], [5.704, 9.161, 12.462], [8.202, 1.289, 9.236], [6.044, 4.35, 9.502], [1.189, 4.68, 8.227], [5.832, 3.13, 6.568], [1.872, 0.138, 12.431], [2.469, 7.542, 7.608], [9.342, 5.638, 5.679], [0.819, 6.74, 11.842], [3.378, 0.644, 12.126], [9.357, 4.074, 6.126], [6.7, 7.83, 8.592], [0.802, 9.751, 7.606], [1.061, 6.555, 10.206], [0.252, 5.694, 9.088], [4.373, 0.968, 6.028], [9.897, 6.681, 8.087], [2.63, 5.498, 6.144], [7.778, 7.007, 10.74], [3.447, 0.871, 9.029], [7.764, 1.688, 13.08], [0.624, 9.904, 10.206], [5.771, 2.752, 11.546], [2.006, 6.093, 12.645], [7.42, 2.819, 6.848], [1.883, 1.278, 8.846], [3.607, 10.434, 16.103], [0.444, 3.66, 6.038], [4.423, 2.023, 8.465], [1.805, 4.212, 6.77], [0.62, 0.262, 8.846], [7.181, 9.744, 12.852], [3.784, 10.035, 8.168], [9.432, 7.019, 6.547], [6.34, 7.835, 7.014], [4.535, 10.257, 12.807], [9.539, 5.015, 9.935], [6.368, 7.564, 10.158], [3.824, 3.032, 19.941], [8.34, 2.939, 5.44], [7.462, 1.465, 7.781], [5.379, 7.813, 13.202], [3.719, 0.57, 10.555], [6.869, 3.582, 10.693], [8.697, 5.72, 11.147], [4.385, 3.419, 12.129], [3.541, 6.37, 7.193], [8.438, 3.956, 7.524], [7.872, 0.305, 10.513], [2.795, 9.296, 5.87], [7.228, 1.97, 14.59], [5.598, 9.187, 6.45], [9.717, 0.043, 12.374], [0.24, 7.899, 6.004], [0.589, 9.852, 11.822], [7.783, 3.019, 23.542], [3.706, 4.713, 21.881], [2.214, 6.537, 21.461], [6.139, 6.651, 19.779], [7.782, 10.02, 23.542], [3.944, 1.265, 24.039], [9.272, 2.86, 20.118], [1.279, 6.514, 25.134], [7.826, 1.267, 25.499], [10.311, 6.516, 23.74], [10.31, 3.016, 23.742], [7.587, 2.982, 21.428], [2.574, 4.765, 25.51], [1.279, 3.014, 25.135], [0.774, 6.53, 19.995], [8.716, 6.138, 19.791], [6.35, 8.125, 21.739], [7.826, 4.766, 25.497], [6.534, 3.014, 25.129], [1.215, 8.363, 21.616], [9.196, 4.765, 24.026], [2.414, 3.134, 21.429], [5.037, 4.68, 20.061], [7.323, 9.927, 21.533], [0.133, 1.265, 25.555], [1.14, 4.794, 21.854], [0.672, 9.968, 19.761], [5.387, 1.264, 25.56], [7.495, 5.533, 16.736], [6.389, 1.254, 21.69], [1.28, 10.014, 25.135], [0.132, 4.766, 25.556], [2.533, 6.518, 23.553], [6.398, 4.758, 21.587], [10.269, 4.757, 20.299], [8.905, 4.731, 21.906], [4.971, 1.32, 20.146], [10.309, 10.014, 23.743], [1.813, 8.05, 17.773], [0.945, 1.414, 21.236], [5.057, 10.014, 23.747], [6.533, 6.513, 25.128], [2.574, 1.268, 25.511], [5.386, 8.263, 25.56], [2.209, 10.16, 21.361], [9.196, 1.265, 24.027], [8.925, 1.206, 21.84], [2.531, 3.019, 23.552], [7.784, 6.518, 23.542], [7.524, 6.451, 21.434], [5.771, 9.854, 20.16], [2.574, 8.267, 25.508], [3.946, 8.264, 24.037], [8.903, 8.137, 21.797], [1.427, 3.426, 17.733], [5.386, 4.764, 25.56], [7.826, 8.266, 25.496], [3.719, 8.458, 21.628], [10.119, 8.219, 20.124], [9.066, 6.249, 17.674], [0.132, 8.263, 25.557], [5.057, 3.014, 23.747], [8.414, 1.262, 15.535], [6.533, 10.013, 25.129], [9.197, 8.264, 24.026], [10.449, 6.607, 16.149], [3.6, 1.3, 21.906], [8.781, 10.04, 20.113], [5.058, 6.514, 23.745], [3.944, 4.764, 24.038], [2.531, 10.021, 23.552], [9.416, 8.081, 18.275], [9.911, 1.052, 20.067], [4.538, 1.418, 16.429], [5.311, 1.182, 17.994], [4.645, 3.238, 15.964], [10.217, 4.696, 18.16], [1.446, 3.688, 19.694], [0.105, 2.748, 16.282], [4.658, 4.42, 13.31], [4.926, 8.039, 20.137], [3.709, 6.437, 20.088], [7.049, 3.495, 15.116], [0.712, 8.32, 12.233], [2.304, 5.155, 17.029], [8.72, 1.122, 18.312], [2.561, 7.374, 15.16], [5.328, 4.696, 17.999], [9.712, 1.262, 16.799], [2.15, 10.286, 17.831], [1.689, 6.796, 16.535], [4.361, 8.522, 18.588], [0.532, 1.601, 18.52], [5.058, 5.948, 15.539], [5.904, 4.648, 16.281], [6.322, 2.958, 19.868], [5.895, 1.158, 15.131], [0.226, 10.364, 16.523], [3.216, 0.164, 19.71], [2.82, 2.028, 17.23], [3.903, 6.378, 13.542]]}, "structure_after_r2SCAN": {"cell_angstrom": [10.5, 10.5, 31.0], "elements": "O O O O O O Si O Si Si Si O O O O O Si Si Si O O O O O O Si Si Si O O O Si O O O O Si O O O O Si O O O O Si Si O O Si Si O O Si O O O O O Si Si Si Si O O O Si O O O Si O O Hf O O Hf O Hf O O O Hf O Hf O O O O Hf O Hf Hf Hf Hf O O O O O O Hf O O O Hf O Hf O O O O Hf O O Hf Hf O O O Hf O O Hf O Hf O O O Hf Hf O O O Hf Hf O O O O Hf O O W W O O O O O O W O O O O O O O W Y W O O O W O O O O O Y", "tags": "10111001101101000101001001100010000101111001000010001111001111100101010121112212222122111221211121121122211112112222121221122112211122122111222111111111111111111111111111111", "positions_angstrom": [[8.016, 2.686, 9.994], [5.072, 6.774, 6.738], [5.14, 6.521, 10.437], [7.642, 4.6, 11.678], [9.87, 6.088, 12.222], [7.881, 7.636, 6.4], [1.552, 8.604, 6.743], [5.896, 8.901, 10.859], [4.658, 5.106, 9.774], [4.148, 9.952, 6.576], [8.241, 0.301, 12.102], [3.815, 4.24, 10.857], [2.979, 3.093, 6.645], [3.47, 2.132, 12.581], [3.766, 5.393, 8.467], [9.77, 1.144, 8.832], [4.413, 2.364, 6.876], [5.803, 9.156, 12.473], [8.202, 1.289, 9.236], [6.067, 4.34, 9.489], [1.189, 4.68, 8.227], [5.832, 3.13, 6.568], [1.956, 0.036, 12.439], [2.469, 7.542, 7.608], [9.342, 5.638, 5.679], [0.861, 6.688, 11.842], [3.439, 0.586, 12.113], [9.357, 4.074, 6.126], [6.7, 7.83, 8.592], [0.802, 9.751, 7.606], [1.075, 6.529, 10.208], [0.252, 5.694, 9.088], [4.373, 0.968, 6.028], [9.897, 6.681, 8.087], [2.63, 5.498, 6.144], [7.814, 6.988, 10.748], [3.447, 0.871, 9.029], [7.964, 1.691, 12.978], [0.681, 9.877, 10.19], [5.81, 2.682, 11.495], [2.088, 6.076, 12.623], [7.42, 2.819, 6.848], [1.883, 1.278, 8.846], [3.98, 10.261, 15.991], [0.444, 3.66, 6.038], [4.423, 2.023, 8.465], [1.805, 4.212, 6.77], [0.62, 0.262, 8.846], [7.276, 9.754, 12.846], [3.784, 10.035, 8.168], [9.432, 7.019, 6.547], [6.34, 7.835, 7.014], [4.626, 10.246, 12.806], [9.543, 5.0, 9.928], [6.407, 7.547, 10.16], [4.258, 2.728, 19.837], [8.34, 2.939, 5.44], [7.462, 1.465, 7.781], [5.522, 7.809, 13.232], [3.75, 0.532, 10.544], [6.892, 3.567, 10.678], [8.724, 5.691, 11.153], [4.438, 3.34, 12.104], [3.541, 6.37, 7.193], [8.438, 3.956, 7.524], [7.906, 0.271, 10.485], [2.795, 9.296, 5.87], [7.546, 1.891, 14.518], [5.598, 9.187, 6.45], [9.806, -0.008, 12.34], [0.24, 7.899, 6.004], [0.666, 9.79, 11.796], [8.227, 2.723, 23.401], [4.134, 4.428, 21.748], [2.662, 6.247, 21.318], [6.607, 6.367, 19.668], [8.226, 9.724, 23.402], [4.388, 0.97, 23.898], [9.71, 2.592, 20.007], [1.723, 6.218, 24.994], [8.271, 0.972, 25.359], [10.755, 6.22, 23.6], [10.754, 2.72, 23.602], [8.016, 2.712, 21.284], [3.018, 4.469, 25.37], [1.723, 2.718, 24.994], [1.239, 6.243, 19.855], [9.188, 5.923, 19.68], [6.797, 7.839, 21.634], [8.27, 4.471, 25.357], [6.978, 2.718, 24.988], [1.665, 8.087, 21.456], [9.64, 4.47, 23.886], [2.82, 2.834, 21.277], [5.452, 4.39, 19.948], [7.763, 9.636, 21.402], [0.577, 0.969, 25.414], [1.572, 4.502, 21.721], [1.078, 9.727, 19.63], [5.831, 0.968, 25.42], [7.783, 5.423, 16.694], [6.84, 0.97, 21.54], [1.724, 9.718, 24.994], [0.576, 4.47, 25.416], [2.977, 6.222, 23.412], [6.841, 4.475, 21.465], [10.702, 4.492, 20.156], [9.345, 4.461, 21.772], [5.409, 1.027, 19.999], [10.753, 9.719, 23.603], [2.212, 7.882, 17.714], [1.401, 1.159, 21.062], [5.501, 9.719, 23.607], [6.977, 6.218, 24.987], [3.018, 0.972, 25.371], [5.83, 7.968, 25.419], [2.657, 9.881, 21.198], [9.641, 0.969, 23.886], [9.378, 0.9, 21.694], [2.976, 2.724, 23.411], [8.228, 6.223, 23.401], [7.971, 6.171, 21.309], [6.222, 9.556, 20.025], [3.018, 7.971, 25.368], [4.39, 7.969, 23.897], [9.356, 7.856, 21.672], [1.813, 3.239, 17.574], [5.83, 4.469, 25.419], [8.27, 7.97, 25.356], [4.168, 8.186, 21.475], [10.566, 7.924, 19.977], [9.448, 6.023, 17.526], [0.576, 7.968, 25.416], [5.501, 2.719, 23.607], [8.75, 1.16, 15.432], [6.978, 9.718, 24.988], [9.641, 7.969, 23.886], [10.866, 6.384, 16.049], [4.042, 0.987, 21.765], [9.197, 9.744, 19.963], [5.502, 6.218, 23.605], [4.388, 4.468, 23.898], [2.976, 9.725, 23.412], [9.862, 7.83, 18.14], [10.311, 0.764, 19.902], [4.906, 1.246, 16.332], [5.728, 0.969, 17.872], [4.972, 3.08, 15.898], [10.581, 4.444, 18.033], [1.887, 3.439, 19.538], [0.495, 2.54, 16.137], [4.76, 4.299, 13.311], [5.392, 7.751, 19.983], [4.16, 6.162, 19.968], [7.376, 3.404, 15.058], [0.726, 8.262, 12.223], [2.702, 4.977, 16.954], [9.133, 0.866, 18.218], [2.928, 7.218, 15.083], [5.636, 4.522, 17.916], [10.091, 1.069, 16.655], [2.485, 10.131, 17.667], [2.091, 6.622, 16.47], [4.914, 8.15, 18.395], [0.935, 1.353, 18.338], [5.361, 5.804, 15.419], [6.205, 4.526, 16.183], [6.758, 2.689, 19.731], [6.248, 1.028, 15.037], [0.582, 10.172, 16.302], [3.662, -0.162, 19.54], [3.203, 1.831, 17.139], [4.09, 6.288, 13.336]]}, "run_times": ["melt and quench of 2 cells with the learned potential PET-MAD, 64 runs (173 atoms): 2,105 to 6,368 s each on 4 vCPUs (AMD EPYC, Intel Xeon).", "r²SCAN relaxation, 128 runs (173 atoms): 142 to 796 s each on 16 vCPUs (AMD EPYC, Intel Xeon).", "HSE06 single point, 4 runs (173 atoms): 520 to 941 s each on 16 vCPUs (AMD EPYC, Intel Xeon)."]}